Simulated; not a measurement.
{"formula": "Sr3P4O13", "space_group": "P-1", "property": "dielectric response", "method": {"name": "r²SCAN perturbation theory, at 0 K", "program": "dft", "known_error": "In our tests against measurements, in r²SCAN, electronic permittivities of main-group and closed-shell compounds were typically 4% too high (65 crystals), and static ones under 20 were 4% off (85, mostly measured at room temperature)."}, "notes": ["The indices and the reflectance, at normal incidence, hold well below the gap and above the vibrations, and the polarisability is by Clausius and Mossotti's relation. A single permittivity is a mean over directions, and the single index and the reflectance follow from the mean electronic permittivity. The principal indices are listed lowest first, and the birefringence is their spread.", "Tensors have x along a and y in the plane of a and b, and a Born tensor is that of the atom at its site's listed position, with a row for each direction of the field. An element's sites are numbered in the structure's order.", "The listed frequencies are harmonic, at Γ and transverse, with each degenerate set given once. Stability away from Γ wasn't calculated.", "The remaining notes are on the crystal's structure and ground state.", "The gap in r²SCAN is typically 20 to 30% too narrow, by our tests."], "structure": {"cell": {"a": 7.285, "b": 7.732, "c": 10.184, "alpha": 102.32, "beta": 103.46, "gamma": 94.49}, "sites": [["Sr", "2i", 0.2074, 0.2173, 0.1374], ["Sr", "2i", 0.2528, 0.0223, 0.7591], ["Sr", "2i", 0.2852, 0.7703, 0.376], ["P", "2i", 0.1365, 0.4612, 0.86], ["P", "2i", 0.1698, 0.1914, 0.4884], ["P", "2i", 0.3249, 0.8111, 0.0241], ["P", "2i", 0.361, 0.538, 0.6545], ["O", "2i", 0.0273, 0.1799, 0.5737], ["O", "2i", 0.0442, 0.4864, 0.2141], ["O", "2i", 0.095, 0.129, 0.3325], ["O", "2i", 0.1248, 0.2821, 0.8936], ["O", "2i", 0.1635, 0.9003, 0.9521], ["O", "2i", 0.2349, 0.6027, 1.002], ["O", "2i", 0.2395, 0.4049, 0.5157], ["O", "2i", 0.2935, 0.4669, 0.7743], ["O", "2i", 0.3163, 0.7202, 0.6418], ["O", "2i", 0.3464, 0.1065, 0.5433], ["O", "2i", 0.3772, 0.8851, 0.181], ["O", "2i", 0.4332, 0.4865, 0.3181], ["O", "2i", 0.4948, 0.808, 0.9633]], "relaxed_in": "r²SCAN", "starting_structure": "a measured one from the Crystallography Open Database"}, "values": {"static_permittivity": 9.53, "electronic_permittivity": 2.62, "ionic_permittivity": 6.91, "refractive_index": 1.62, "principal_refractive_indices": [1.607, 1.621, 1.631], "birefringence": 0.024, "reflectance_below_the_gap": 0.056, "electronic_polarisability_Å3_per_formula_unit": 22.6, "static_permittivity_tensor": [[7.72, 0.73, 2.43], [0.73, 8.35, 1.49], [2.43, 1.49, 12.5]], "electronic_permittivity_tensor": [[2.62, 0.02, -0.01], [0.02, 2.63, 0.03], [-0.01, 0.03, 2.62]], "born_charges_e": [{"site": "Sr1", "mean": 2.6, "tensor": [[2.75, -0.04, -0.18], [-0.06, 2.47, 0.02], [-0.21, 0.01, 2.57]]}, {"site": "Sr2", "mean": 2.51, "tensor": [[2.3, -0.02, 0.18], [-0.08, 2.65, 0], [0.27, -0.09, 2.57]]}, {"site": "Sr3", "mean": 2.59, "tensor": [[2.85, -0.09, -0.12], [-0.01, 2.45, 0.01], [-0.2, 0.07, 2.46]]}, {"site": "P1", "mean": 3.5, "tensor": [[3.48, -0.03, 0.03], [0.31, 3.54, 0.4], [-0.46, 0.01, 3.48]]}, {"site": "P2", "mean": 3.39, "tensor": [[3.17, 0.24, 0.04], [0.07, 3.5, 0.01], [0.12, 0.48, 3.5]]}, {"site": "P3", "mean": 3.31, "tensor": [[3.25, 0.19, 0.06], [0.13, 3.43, 0.02], [0.22, 0.51, 3.26]]}, {"site": "P4", "mean": 3.52, "tensor": [[3.48, 0.29, -0.29], [0.16, 3.59, 0.4], [-0.04, -0.2, 3.48]]}, {"site": "O1", "mean": -1.64, "tensor": [[-2.1, -0.14, 0.41], [-0.16, -1.31, 0.12], [0.33, -0.01, -1.51]]}, {"site": "O2", "mean": -1.52, "tensor": [[-1.86, 0.38, -0.37], [0.18, -1.4, -0.11], [-0.21, -0.03, -1.3]]}, {"site": "O3", "mean": -1.68, "tensor": [[-1.36, -0.17, -0.11], [-0.15, -1.23, 0.01], [-0.06, 0.02, -2.44]]}, {"site": "O4", "mean": -1.61, "tensor": [[-1.18, 0.08, 0.09], [0.14, -2.21, 0.21], [0.11, 0.25, -1.43]]}, {"site": "O5", "mean": -1.68, "tensor": [[-1.81, 0.25, -0.28], [0.32, -1.72, 0.27], [-0.29, 0.17, -1.52]]}, {"site": "O6", "mean": -1.73, "tensor": [[-1.1, -0.48, -0.24], [-0.54, -2.38, -0.81], [-0.28, -0.84, -1.71]]}, {"site": "O7", "mean": -1.72, "tensor": [[-1.07, -0.49, -0.26], [-0.46, -2.38, -0.83], [-0.34, -0.82, -1.7]]}, {"site": "O8", "mean": -1.78, "tensor": [[-2.04, -0.56, 1.05], [-0.42, -1.27, 0.31], [1.14, 0.57, -2.03]]}, {"site": "O9", "mean": -1.59, "tensor": [[-1.17, 0.26, 0.07], [0.39, -2.3, 0.01], [0.01, 0.08, -1.31]]}, {"site": "O10", "mean": -1.68, "tensor": [[-1.95, 0.26, -0.25], [0.34, -1.62, 0.16], [-0.23, 0.03, -1.46]]}, {"site": "O11", "mean": -1.66, "tensor": [[-1.38, -0.08, 0.02], [-0.09, -1.25, -0.01], [0.05, 0.01, -2.34]]}, {"site": "O12", "mean": -1.57, "tensor": [[-2.13, 0.27, -0.18], [0.1, -1.36, -0.19], [-0.14, -0.12, -1.21]]}, {"site": "O13", "mean": -1.57, "tensor": [[-2.14, -0.14, 0.32], [-0.16, -1.2, 0.02], [0.22, -0.08, -1.38]]}], "infrared_active_frequencies_cm-1": [41, 73, 104, 108, 108, 112, 122, 133, 141, 146, 155, 158, 167, 169, 172, 181, 187, 202, 211, 218, 220, 263, 312, 323, 345, 352, 356, 362, 382, 435, 442, 473, 494, 502, 512, 518, 523, 552, 555, 581, 599, 657, 724, 769, 916, 948, 1000, 1015, 1051, 1083, 1102, 1108, 1137, 1155, 1188, 1222, 1248], "permittivity_that_each_adds": [2.18, 0.11, 0.05, 0.16, 0.08, 0.17, 0.58, 0.26, 0.43, 0.11, 0.1, 0.14, 0.05, 0.17, 0.22, 0.15, 0.31, 0.24, 0.2, 0.03, 0.1, 0.0, 0.01, 0.01, 0.0, 0.0, 0.01, 0.01, 0.0, 0.0, 0.02, 0.14, 0.01, 0.2, 0.07, 0.0, 0.02, 0.03, 0.01, 0.01, 0.01, 0.0, 0.07, 0.0, 0.11, 0.01, 0.02, 0.0, 0.06, 0.09, 0.02, 0.01, 0.0, 0.06, 0.01, 0.05, 0.0], "other_optical_frequencies_cm-1": [60, 80, 85, 89, 96, 103, 111, 113, 121, 128, 137, 143, 148, 152, 154, 161, 165, 176, 191, 200, 201, 215, 222, 240, 283, 316, 331, 344, 346, 358, 359, 380, 435, 448, 483, 486, 503, 514, 533, 540, 560, 567, 583, 597, 664, 743, 786, 917, 956, 1004, 1016, 1060, 1092, 1099, 1117, 1132, 1150, 1164, 1220, 1232], "highest_polar_longitudinal_frequency_cm-1": 1280}, "ground_state": {"method": "r²SCAN", "program": "dft", "energy_above_hull_meV_per_atom": 0, "magnetic_order": "none"}, "notes_on_the_results": {"notes": ["Of the 6.91 that the ions add to the mean permittivity, 2.18 comes from the vibration at 41 cm⁻¹ (kinetic energy 53% O and 42% Sr) and 0.58 from that at 122 cm⁻¹ (43% Sr, 42% O and 15% P). The polar vibrations' mean frequency, weighted by what each adds and taken over inverse squares, is 68 cm⁻¹.", "The lowest optical vibration's kinetic energy is 53% O and 42% Sr, and the highest one's 56% O and 44% P.", "The structure's symmetry forbids piezoelectricity."]}, "run_times": {"this_property": ["r²SCAN DFPT Γ-point phonons, permittivity and Born charges with their ground state (40 atoms, 24 k-points, further k-points of its own for the field's response): 2.7 min on 16 vCPUs (AMD EPYC)."]}}